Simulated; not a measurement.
{"formula": "Co4InO8", "space_group": "C2/m", "property": "band gap and magnetic moments under pressure", "method": {"name": "r²SCAN+U (U = 2.3 eV on Co), from cells of slightly less and more volume with the shape and atoms relaxed, at 0 K", "program": "dft", "known_error": "In our tests of r²SCAN on nine mostly stiff crystals without moments, the gap's dE/d ln V was on average 1.0 eV from the measured one and its dE/dP 7 meV per GPa, though a soft crystal's error per GPa can be many times that, and those tests say nothing of a magnet's slopes."}, "notes": ["The remaining notes are on the crystal's structure and ground state.", "In our tests on oxides, the gap in r²SCAN with a U missed measured ones by 0.5 eV on average, and was about as often too wide as too narrow.", "r²SCAN+U can choose the wrong magnetic order, or give one to a crystal that really has none.", "With a U, an order of the d orbitals can distort a crystal far more than it really does."], "caution": "Some of these results are doubtful; see the notes after them.", "structure": {"cell": {"a": 9.66, "b": 5.634, "c": 6.086, "beta": 122.88}, "sites": [["Co", "2a", 0, 0, 0], ["Co", "2b", 0, 0.5, 0], ["Co", "4e", 0.25, 0.25, 0], ["In", "2c", 0, 0, 0.5], ["O", "4i", 0.2258, 0, 0.1833], ["O", "4i", 0.2608, 0, 0.8015], ["O", "8j", 0.0164, 0.2423, 0.8014]], "relaxed_in": "r²SCAN+U (U = 2.3 eV on Co)", "starting_structure": "a calculated one from the Alexandria database"}, "values": {"gap_slope_with_pressure_meV_per_GPa": -13.7, "gap_slope_with_log_volume_eV": 1.83, "least_direct_gap_slope_with_log_volume_eV": null, "log_moment_slope_with_log_volume": 1.89, "hydrostatic_bulk_modulus_GPa": 134}, "ground_state": {"method": "r²SCAN+U", "program": "dft", "energy_above_hull_meV_per_atom": 115, "band_gap_eV": 1.05, "magnetic_order": "antiferromagnetic"}, "notes_on_the_results": {"notes": ["With 2% less and more volume (steps of 0.02 in ln V), and the shape and atoms relaxed, in the same magnetic order, the pressure changes by +2.78 and −2.56 GPa, which is a bulk modulus of 134 GPa. Each 1% of volume changes a by 0.22%, b by 0.24% and c by 0.46%, and the angles too.", "The r²SCAN+U gap changes by −37 meV when squeezed and by +36 meV when stretched, so dE/d ln V is 1.83 eV and dE/dP is −13.7 meV per GPa.", "The least direct gap changes by +3 meV when squeezed and by −14 meV when stretched. Those make no single slope. The squeezed side alone gives a dE/d ln V of −0.17 eV and the stretched side −0.71, and neither counts as a result.", "The integral of the spin density's size, which is 0.20 μB per atom, changes by −3.91% when squeezed and by +3.67% when stretched, so d ln m/d ln V is 1.89.", "The remaining notes are on the crystal's structure and ground state.", "The crystal's relaxation began in space group R-3m with 13 atoms in the primitive cell, and didn't keep that symmetry."]}, "run_times": {"this_property": ["r²SCAN+U relaxation in a fixed cell, 9 runs (26 atoms, 168 k-points, spin-polarised): from 2.0 min (2 steps) to 11 min (6 steps) on 16 vCPUs, summing to 41 min.", "r²SCAN+U single point with band energies, 3 runs (26 atoms, 168 k-points, spin-polarised): from 50 s (bands at 63 k-points) to 66 s (bands at 95 k-points) on 16 vCPUs (AMD EPYC), summing to 2.9 min.", "Together these used 12 vCPU-hours."]}}